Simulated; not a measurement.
{"series": "On bare β-Ga₂O₃(010), one Ga atom takes one OiPr after another", "what_changes": "their number", "about": "These values are gathered from the members' own records, and the series may have further members that aren't given here. A pair of members is compared in the methods that have both. The methods disagree on it if two put it in opposite orders, each by more than any stated margin, and it's otherwise too close to tell if one is within that margin. Signs are counted likewise. A percentage is null where the mean size is within the margin. Agreement between methods doesn't show that they're right.", "quantities": [{"quantity": "the energy to take up the last ligand from its acid, in eV", "methods_and_checks": ["A model of a step in thermal atomic layer etching. Materials and reagents are varied systematically, so this pair needn't be a known or workable etch. Each value is the energy of its equation's right side less the left, so a large positive one is a very unfavourable step. What isn't in square brackets is a gas. Each gas is the one written molecule, though some would condense or form dimers, as those of Al and Ga do strongly. Plane-wave PAW DFT, with no zero-point terms. Learned potentials proposed the structures, r²SCAN+rVV10 converged them, and any other method is a single point on those. RPBE has no dispersion term, so can put a state that dispersion binds, as it does a large adsorbed molecule, far too high. This sort missed our check against whether acetylacetone etches oxide powders continuously, a little or not at all, which tests only an order. Over 9 cases, the energy of an atom's whole removal from one flat face in r²SCAN+rVV10 put 7 of 20 like pairs (35%) in the measured order, where the mark was 75% and chance gives 50%. So these energies alone don't tell which oxides an acid etches. No other acid was tested. Split afterwards, 4 of 6 pairs of one valence were right, but only 3 of the other 14. The likely reason is that these energies lack the entropy of the gas that is used up, and so favour a metal that takes more ligands. With two or more ligands on the atom, one search alone can miss a far lower form. "], "members": [{"member": "1", "note": "[surface] + iPrOH → [Ga with 1 OiPr, 1 H]. With 1 OiPr, 1 of the surface's own O has changed site. That state's energy includes this, on which the methods can differ much. OiPr is isopropoxide. The whole face can rebuild to a lower form.", "r²SCAN+rVV10": -3.21, "HSE06-D3(BJ)": -3.26, "rev-vdW-DF2": -2.9, "RPBE": -2.33, "ωB97M-V": -3.18}, {"member": "2", "note": "[Ga with 1 OiPr, 1 H] + iPrOH → [Ga with 2 OiPr, 2 H]. With 1 OiPr, 1 of the surface's own O has changed site. That state's energy includes this, on which the methods can differ much. With 2 OiPr, 1 of the surface's own O has changed site. That state's energy includes this, on which the methods can differ much. OiPr is isopropoxide. The whole face can rebuild to a lower form.", "r²SCAN+rVV10": -2.55, "HSE06-D3(BJ)": -2.4, "rev-vdW-DF2": -2.07, "RPBE": -0.45, "ωB97M-V": -2.65}, {"member": "3", "note": "[Ga with 2 OiPr, 2 H] + iPrOH → [Ga with 3 OiPr, 3 H]. With 2 OiPr, 1 of the surface's own O has changed site. That state's energy includes this, on which the methods can differ much. With 3 OiPr, 1 of the surface's own O has changed site. That state's energy includes this, on which the methods can differ much. With 3 OiPr, the Ga atom has moved 3.5 Å from its site, and is already partly removed. OiPr is isopropoxide. The whole face can rebuild to a lower form.", "r²SCAN+rVV10": -1.6, "HSE06-D3(BJ)": -1.55, "rev-vdW-DF2": -1.48, "RPBE": -1.16, "ωB97M-V": -1.53}], "agreement": {"margin": 0.03, "all methods but RPBE": {"on_each_member's_sign": {"agree": 3, "disagree": 0}, "on_each_pair's_order": {"agree": 3, "disagree": 0}}, "all methods": {"on_each_member's_sign": {"agree": 3, "disagree": 0}, "on_each_pair's_order": {"agree": 2, "disagree": 1}}, "HSE06-D3(BJ) against r²SCAN+rVV10": {"on_each_member's_sign": {"agree": 3, "disagree": 0}, "on_each_pair's_order": {"agree": 3, "disagree": 0}, "mean_difference": 0.05, "mean_absolute_difference_as_percent_of_the_mean_size": 3.4, "mean_absolute_difference_in_changes_between_members_as_percent_of_their_mean_size": 12.4}, "rev-vdW-DF2 against r²SCAN+rVV10": {"on_each_member's_sign": {"agree": 3, "disagree": 0}, "on_each_pair's_order": {"agree": 3, "disagree": 0}, "mean_difference": 0.303, "mean_absolute_difference_as_percent_of_the_mean_size": 12.4, "mean_absolute_difference_in_changes_between_members_as_percent_of_their_mean_size": 22.4}, "ωB97M-V against r²SCAN+rVV10": {"on_each_member's_sign": {"agree": 3, "disagree": 0}, "on_each_pair's_order": {"agree": 3, "disagree": 0}, "mean_difference": 0.0, "mean_absolute_difference_as_percent_of_the_mean_size": 2.7, "mean_absolute_difference_in_changes_between_members_as_percent_of_their_mean_size": 10.6}, "RPBE against r²SCAN+rVV10": {"on_each_member's_sign": {"agree": 3, "disagree": 0}, "on_each_pair's_order": {"agree": 2, "disagree": 1}, "mean_difference": 1.14, "mean_absolute_difference_as_percent_of_the_mean_size": 46.5, "mean_absolute_difference_in_changes_between_members_as_percent_of_their_mean_size": 103.1}}}]}